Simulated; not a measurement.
{"formula": "Mn2Ni4Zn2C", "space_group": "I4/mmm", "property": "electric field gradients and quadrupole couplings", "method": {"name": "r²SCAN", "program": "our DFT code", "known_error": "In our tests on 74 crystals, none a known magnet or with a U, 83 quadrupole couplings lay typically 10% from the measured ones, but small ones can be far off, and in four salts with nearly degenerate d orbitals Fe's Mössbauer splittings were mostly 1.6 to 3 times too large."}, "notes": ["The gradients are for atoms at rest. Vzz is the tensor's principal value of largest size. A coupling is the size of eQVzz/h, for the isotope's tabulated quadrupole moment Q (Stone, IAEA, INDC(NDS)-0833, 2021).", "The gradient at Ni is less sure than the known error says. In our repeats of gradients over 0.3 × 10²¹ V/m² that passed our other checks, our DFT code's and VASP's sizes differed by over a quarter at 17 of 48 sites of Ni and 12 of 44 of Ir, against 4% of all others.", "The gradients are those of the magnetic state, whose order, uneven filling of the orbitals or slight distortion can give a site a gradient or an asymmetry that the structure's symmetry forbids. Where it makes a site's atoms differ, the largest is given. An NQR line leaves out the hyperfine field of that order, which would split it.", "The remaining notes are on the crystal's structure and ground state.", "r²SCAN can give a metal moments that are too large, or that the real one lacks, and can choose the wrong order."], "caution": "Some of these results are doubtful; see the notes after them.", "structure": {"cell": {"a": 5.366, "c": 7.08}, "sites": [["Mn", "4e", 0, 0, 0.2769], ["Ni", "8h", 0.2501, 0.2501, 0], ["Zn", "4d", 0, 0.5, 0.25], ["C", "2a", 0, 0, 0]], "relaxed_in": "r²SCAN", "starting_structure": "a calculated one from the Alexandria database"}, "values": {"sites": {"Mn": {"Vzz_1e21_V_per_m2": -6.73, "asymmetry": 0.0, "Vzz_axis": "along c (towards a neighbouring C)", "isotope": "55Mn", "quadrupole_coupling_size_MHz": 53.7, "highest_NQR_line_MHz": 16.1}, "Ni": {"Vzz_1e21_V_per_m2": 2.63, "asymmetry": 0.67, "isotope": "61Ni", "quadrupole_coupling_size_MHz": 10.3, "highest_NQR_line_MHz": 5.52}, "Zn": {"Vzz_1e21_V_per_m2": 0.76, "asymmetry": 0.0, "isotope": "67Zn", "quadrupole_coupling_size_MHz": 2.25, "highest_NQR_line_MHz": 0.676}, "C": {"Vzz_1e21_V_per_m2": -1.42, "asymmetry": 0.0}}}, "ground_state": {"method": "r²SCAN", "program": "our DFT code", "energy_above_hull_meV_per_atom": 83, "magnetic_order": "antiferromagnetic"}, "notes_on_the_results": {"notes": ["By Löwdin's projections, Mn's d orbitals hold 5.71 electrons, and dxy + dx²−y² − (dxz + dyz)/2 − dz² is −0.04, with z along the axis of Vzz. These counts move charge from anions to cations, so they compare only between sites with like neighbours, and to about 0.03 electron. A positive imbalance makes Vzz more positive, but uneven p orbitals, which aren't counted, often outweigh it.", "At Ni, Zn and C, a coarser mesh of k-points may change the gradient by up to a quarter, or by 0.04 × 10²¹ V/m² where it is small."]}, "run_times": {"this_property": ["Our DFT code, r²SCAN single point with electric field gradients, 2 runs (18 atoms, spin-polarised): 13 s (567 k-points) and 46 s (864 k-points) on 16 vCPUs.", "Our DFT code, r²SCAN single point (18 atoms, 567 k-points, spin-polarised): 33 s on 16 vCPUs (Intel Xeon).", "Together these used 25 vCPU-minutes."]}}